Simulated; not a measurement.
{"formula": "PdRhF6", "space_group": "R-3", "property": "band gap", "method": {"name": "HSE06, without phonons or spin–orbit coupling", "program": "dft", "known_error": "In our one test on a magnet of a 4d or 5d metal HSE06's gap was about 2 eV wider than the measured one, and in 44 magnetic insulators of 3d metals it missed by 0.7 eV on average."}, "notes": ["Whether the gap is direct is judged in the zone of the magnetic cell, which is twice as large as the crystal's primitive cell and folds its bands.", "The remaining notes are on the crystal's structure and ground state.", "r²SCAN can choose the wrong magnetic order, or give one to a crystal that really has none."], "caution": "The crystal's structure or ground state is in some doubt; see the notes after the results.", "structure": {"cell": {"a": 4.931, "c": 13.945}, "sites": [["Pd", "3a", 0, 0, 0], ["Rh", "3b", 0, 0, 0.5], ["F", "18f", 0.0118, 0.341, 0.2477]], "relaxed_in": "r²SCAN", "starting_structure": "a calculated one from the Open Quantum Materials Database"}, "values": {"band_gap_eV": 1.48, "gap_type": "indirect", "least_direct_gap_eV": 1.59, "sizes_of_the_largest_moments_within_atomic_spheres_μB": {"Pd": 0.65, "F": 0.1}}, "ground_state": {"method": "r²SCAN", "program": "dft", "energy_above_hull_meV_per_atom": 14, "band_gap_eV": 0.19, "magnetic_order": "antiferromagnetic"}, "notes_on_the_results": {"notes": ["The remaining notes are on the crystal's structure and ground state.", "In its magnetic order, a distortion strains the crystal by up to 2.8% and shifts atoms by up to 0.05 Å, which is averaged out in the structure that is given."]}, "run_times": {"this_property": ["HSE06 single point with band energies, 3 runs (16 atoms, 48 k-points, spin-polarised): from 53 s (bands at 8 k-points) to 92 s (bands at 17 k-points) on 16 vCPUs (AMD EPYC), summing to 3.6 min."]}}